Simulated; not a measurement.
{"formula": "Sr2TiTaO6", "space_group": "P4/mmm", "property": "band gap", "method": {"name": "HSE06, without phonons or spin–orbit coupling", "program": "dft", "known_error": "In our tests HSE06 left no gap in two magnets that are measured to have one of about 1 eV or more."}, "notes": ["The calculation keeps the crystal's symmetry, so it could miss a gap that needs orbitals or charges to order, or atoms to pair.", "The remaining notes are on the crystal's structure and ground state.", "r²SCAN+U can choose the wrong magnetic order, or give one to a crystal that really has none.", "A U can give moments to a compound with one d electron that really has none, as it does the metal SrVO₃, and VO₂, whose ions really pair."], "caution": "Some of these results are doubtful; see the notes after them.", "values": {"band_gap_eV": 0.0, "sizes_of_the_largest_moments_within_atomic_spheres_μB": {"Ti": 0.44}}, "structure": {"cell": {"a": 3.979, "c": 8.007}, "sites": [["Sr", "2g", 0, 0, 0.2301], ["Ti", "1c", 0.5, 0.5, 0], ["Ta", "1d", 0.5, 0.5, 0.5], ["O", "2e", 0, 0.5, 0.5], ["O", "2f", 0, 0.5, 0], ["O", "2h", 0.5, 0.5, 0.254]], "relaxed_in": "r²SCAN+U (U = 1.4 eV on Ti)", "starting_structure": "a calculated one from the Alexandria database"}, "ground_state": {"method": "r²SCAN+U", "program": "dft", "energy_above_hull_meV_per_atom": 26, "band_gap_eV": 0.0, "band_gap_with_spin_orbit_eV": 0.0, "magnetic_order": "antiferromagnetic"}, "notes_on_the_results": {"notes": ["Those differ slightly, which adds to the error of any difference between the runs, and can by itself fail a check.", "The remaining notes are on the crystal's structure and ground state.", "The crystal lies 26 meV per atom above another structure of this formula, one from Alexandria in space group P-1.", "The crystal comes out as a metal with its U, which suits insulators: a U favours moments, and an order of charges or orbitals that would open a gap can be missed."]}, "run_times": {"this_property": ["HSE06 single point with band energies (20 atoms, 98 k-points, bands at 3 k-points, spin-polarised): 3.9 min on 16 vCPUs (AMD EPYC).", "PBEsol+U single point, 2 runs (20 atoms, 16 k-points, spin-polarised): 9 to 17 s each on 4 vCPUs.", "PBEsol+U search for the lowest filling of the orbitals (20 atoms, 16 k-points, spin-polarised, light settings): 7.1 min on 4 vCPUs (Intel Xeon).", "HSE06 single point with band energies (20 atoms, 98 k-points, bands at 3 k-points, spin-polarised): 69 s on 32 vCPUs (AMD EPYC).", "Together these used 2.1 vCPU-hours."]}}